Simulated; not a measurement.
{"formula": "Ag2CrTi2S6", "space_group": "C2/m", "property": "magnetic ground state among collinear orders", "method": {"name": "r²SCAN", "program": "dft", "known_error": "On insulators without a U in our tests, it told rightly whether a magnet has a net moment or is an antiferromagnet in 124 of 135, missed measured ordered moments by 0.4 μB on average, and gave an order to 9 of 22 that really have none. Its competing phases and elements may have used one too. Put on one zero, their energies agreed within 0.13 meV per atom in nine of ten, but about one magnetic run in fifty ended in another state."}, "notes": ["The moments are spins alone, and a site's is that within a sphere whose radius is about 0.4 of its atom's shortest bond."], "caution": "Some of these results are doubtful; see the notes after them.", "values": {"magnetic_order": "antiferromagnetic", "kind_of_order_is_decided_in_this_method": true, "net_moment_μB_per_formula_unit": 0.0, "site_moments_μB": {"Cr": [2.67, -2.67], "Ti": [0.37, -0.37]}, "list_of_orders": [{"order": "the ground state's order (spins opposed in none of the Cr–Cr pairs at 6.01 Å, all at 6.09 Å and all at 6.75 Å)", "energy_meV_per_magnetic_atom": -7.8}, {"order": "spins opposed in none of the Cr–Cr pairs at 6.01 Å, all at 6.09 Å and none at 6.75 Å", "energy_meV_per_magnetic_atom": -7.7}, {"order": "spins opposed in none of the Cr–Cr pairs at 6.01 Å, none at 6.09 Å and all at 6.75 Å", "energy_meV_per_magnetic_atom": -2.9}, {"order": "parallel spins", "energy_meV_per_magnetic_atom": -0.7}, {"order": "parallel spins on Cr with Ti opposed", "energy_meV_per_magnetic_atom": 0}, {"order": "spins opposed in all of the Cr–Cr pairs at 6.01 Å, half at 6.09 Å and none at 6.75 Å", "energy_meV_per_magnetic_atom": 4.6}]}, "structure": {"cell": {"a": 5.996, "b": 10.659, "c": 8.139, "beta": 125.48}, "sites": [["Ag", "4g", 0, 0.1456, 0], ["Cr", "2c", 0, 0, 0.5], ["Ti", "4h", 0, 0.3506, 0.5], ["S", "4i", 0.498, 0, 0.72], ["S", "8j", 0.0005, 0.1652, 0.3007]], "relaxed_in": "r²SCAN", "starting_structure": "a calculated one from the Alexandria database"}, "ground_state": {"method": "r²SCAN", "program": "dft", "energy_above_hull_meV_per_atom": 39}, "notes_on_the_results": {"notes": ["By their coarse meshes of k-points, the list's energies can be several meV off.", "The crystal's relaxation moved far from the starting structure.", "Spins are parallel out to 6.00 Å, and opposed in all of the Cr–Cr pairs at 6.11 Å and in all at 6.75 Å. With its spins parallel, the net moment is 4.00 μB per formula unit, which counts the spin outside the spheres too.", "This is the lowest state found from 12 collinear starts. The list's distances and energies, per Cr, are from rougher runs with fewer k-points, on the structure relaxed from parallel spins. With the two compared states relaxed and with the full k-points, this state lies 5.8 meV per Cr below parallel spins. The list leaves out further states, from +5.9 up.", "Calculated moments can open a gap as narrow as this crystal's in one that is really a metal, as r²SCAN's do in TaSe₂, though a real gap may also be wider."]}}